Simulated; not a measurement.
{"material": "amorphous SiO₂/largely crystalline HfO₂ with an oxide layer of 75% Ca and 25% Sn", "family": "dipole layers between amorphous silica and largely crystalline hafnia", "design": {"dopant": "Sn", "codopant": "Ca", "share": 75}, "added_cations_1e14_per_cm2": {"Ca": 5.44, "Sn": 1.81}, "method": "Learned potentials made this structure. NEP89 quenched the two films, and PET-MAD relaxed them, and then, with every mass set to 25 u, melted the middle of the stack at 5000 K, held it at 3200 K for 4.5 ps, cooled it to 1400 K in 9 ps and then to 100 K, and relaxed it. r²SCAN at 500 eV (PAW, Γ point, dipole correction) then relaxed it for up to 12 steps, towards 0.12 eV/Å. Atoms tagged 0 stayed where the potentials put them, and those tagged 2 moved as one body. The undoped stacks' and crystalline oxides' values were calculated beforehand in the DFT code, with the same PAW files. A threshold shift is the vacuum step of a blank, which is the same stack with a layer of HfO₂, less this stack's.", "check_against_measurements": "This method missed its check: for six elements, differences between mean shifts were 0.32 V off, where 0.25 was allowed and predicting no change gives 0.44. That supports a large change's direction, and not its size. The other quantities are unchecked. No measured shift was compared for Ca. No measured shift was compared for Sn.", "limits": "There is no silicon channel, gate metal or fixed charge, and the layer was put at the interface by hand. The potentials have no explicit long-range electrostatics. PET-MAD's energies favour large dipoles more than r²SCAN's do, so it probably exaggerates differences between layers. The slab's free faces can set its gap. The melt's height is fixed by an assumed volume for each oxide, which the added thickness mostly repeats.", "note": "This is one small glass. Its step scatters from glass to glass by 0.6 to 1.2 V, depending on the layer, so only the mean of many is a prediction. A state's shares are as the DFT code divides it among the atoms, and another division would give other shares.", "zero_of_the_shifts": "The blank only adds HfO₂ to HfO₂, which should shift nothing, yet its vacuum step lies 0.26 ± 0.05 V from that of the stack with no layer, for an unknown cause. So the zero of these shifts is unsure by about that much, and those from the blank were mostly more negative than the measured ones.", "threshold_shift_of_all_cells_V": {"mean": -0.666, "standard_error": 0.08, "cells": 123, "mean_from_the_stack_with_no_layer": -0.394}, "r2SCAN": {"vacuum_step_hafnia_less_silica_eV": -0.18, "slab_gap_eV": 3.224, "highest_filled_state_shares": {"O": 0.94, "Si": 0.0, "Hf": 0.04, "Ca": 0.01, "Sn": 0.0}, "lowest_empty_state_shares": {"O": 0.55, "Si": 0.02, "Hf": 0.09, "Ca": 0.06, "Sn": 0.28}, "threshold_shift_V": -0.796, "largest_force_left_eV_per_angstrom": 0.106, "dopants": {"Ca": {"effective_coordination_number": 4.24, "oxygen_bond_angstrom": 2.318, "share_of_its_oxygens_on_Si": 0.5, "share_of_its_oxygens_on_Hf": 0.5}, "Sn": {"effective_coordination_number": 4.64, "oxygen_bond_angstrom": 2.01, "share_of_its_oxygens_on_Si": 0.3, "share_of_its_oxygens_on_Hf": 0.6}}, "Si_O_Si_bridges": 43, "oxygens_on_one_Si": 10, "O_O_bonds": 0}, "structure_from_the_learned_potentials": {"cell_angstrom": [10.5, 10.5, 29.0], "elements": "O O O O O O Si O Si Si Si O O O O O Si Si Si O O O O O O Si Si Si O O O Si O O O O Si O O O O Si O O O O Si Si O O Si Si O O Si O O O O O Si Si Si Si O O O Si O O O Si O O Hf O O Hf O Hf O O O Hf O Hf O O O O Hf O Hf Hf Hf Hf O O O O O O Hf O O O Hf O Hf O O O O Hf O O Hf Hf O O O Hf O O Hf O Hf O O O Hf Hf O O O Hf Hf O O O O Hf O O O O O O Ca Sn Ca Ca Ca O O O O Ca Sn O Ca O", "tags": "101110011011010001010010011000100001011110010000100011110011111001010101211122122221221112212111211211222111121122221212211221122111221221112221111111111111111111", "positions_angstrom": [[7.8, 2.761, 9.739], [5.072, 6.774, 6.575], [6.573, 5.349, 9.509], [10.337, 4.514, 12.548], [3.049, 3.075, 11.898], [7.881, 7.636, 6.237], [1.552, 8.604, 6.58], [9.055, 6.731, 12.111], [3.302, 6.084, 9.74], [4.148, 9.952, 6.412], [7.312, 0.014, 11.721], [4.488, 7.243, 9.754], [2.979, 3.093, 6.482], [3.804, 0.909, 13.079], [3.766, 5.393, 8.304], [9.77, 1.144, 8.669], [4.413, 2.364, 6.713], [7.68, 7.654, 12.415], [8.202, 1.289, 9.073], [3.62, 5.336, 11.133], [1.189, 4.68, 8.064], [5.832, 3.13, 6.405], [2.939, 9.364, 11.741], [2.469, 7.542, 7.444], [9.342, 5.638, 5.516], [2.558, 1.98, 12.958], [4.163, 10.481, 11.778], [9.357, 4.074, 5.963], [6.7, 7.83, 8.429], [0.802, 9.751, 7.443], [1.353, 1.045, 12.27], [0.252, 5.694, 8.925], [4.373, 0.968, 5.865], [9.897, 6.681, 7.924], [2.63, 5.498, 5.981], [6.718, 7.37, 11.125], [3.447, 0.871, 8.866], [7.823, 1.22, 12.616], [3.242, 6.598, 17.968], [5.093, 4.335, 13.23], [7.778, 4.432, 11.678], [7.42, 2.819, 6.685], [1.883, 1.278, 8.683], [2.855, 8.18, 15.306], [0.444, 3.66, 5.875], [4.423, 2.023, 8.302], [1.805, 4.212, 6.607], [0.62, 0.262, 8.683], [5.715, 10.088, 11.837], [3.784, 10.035, 8.005], [9.432, 7.019, 6.384], [6.34, 7.835, 6.851], [5.467, 3.397, 10.836], [9.777, 5.178, 10.082], [6.119, 6.937, 9.695], [1.624, 6.388, 9.829], [8.34, 2.939, 5.277], [7.462, 1.465, 7.618], [7.04, 7.398, 13.856], [3.86, 0.757, 10.403], [4.354, 4.04, 11.858], [9.22, 5.166, 11.625], [8.162, 4.902, 16.785], [3.541, 6.37, 7.03], [8.438, 3.956, 7.361], [7.672, 0.172, 10.102], [2.795, 9.296, 5.707], [6.897, 3.96, 10.348], [5.598, 9.187, 6.287], [0.802, 9.97, 10.113], [0.24, 7.899, 5.84], [1.39, 9.986, 11.641], [7.725, 3.05, 21.705], [8.335, 6.33, 17.663], [2.212, 6.373, 19.681], [0.605, 7.394, 17.042], [7.724, 10.051, 21.705], [3.886, 1.296, 22.202], [3.71, 5.002, 16.012], [1.221, 6.546, 23.297], [7.768, 1.298, 23.662], [10.253, 6.548, 21.903], [10.252, 3.047, 21.905], [5.042, 5.256, 17.865], [2.515, 4.796, 23.673], [1.221, 3.046, 23.298], [3.571, 8.335, 20.064], [5.995, 9.38, 19.432], [6.526, 4.482, 19.146], [7.768, 4.798, 23.66], [6.475, 3.045, 23.292], [5.465, 7.111, 16.71], [9.138, 4.797, 22.19], [2.68, 3.156, 19.474], [2.073, 6.455, 16.081], [7.686, 10.234, 19.446], [0.075, 1.296, 23.718], [8.83, 5.081, 15.308], [1.205, 6.003, 14.294], [5.328, 1.295, 23.723], [1.722, 2.412, 17.841], [6.542, 1.789, 15.658], [1.221, 10.045, 23.298], [0.074, 4.797, 23.719], [2.474, 6.549, 21.716], [1.168, 4.43, 16.279], [5.476, 1.241, 17.057], [1.311, 4.668, 19.481], [2.769, 3.148, 16.274], [10.251, 10.046, 21.906], [1.024, 8.051, 19.771], [3.091, 9.583, 17.853], [4.999, 10.046, 21.91], [6.475, 6.545, 23.291], [2.516, 1.299, 23.674], [5.328, 8.295, 23.723], [4.783, 8.379, 18.218], [9.138, 1.296, 22.19], [3.238, 1.224, 20.029], [2.473, 3.05, 21.714], [7.726, 6.55, 21.705], [7.609, 6.329, 19.607], [0.544, 10.281, 18.598], [2.516, 8.298, 23.672], [3.887, 8.296, 22.2], [8.728, 8.213, 19.91], [10.154, 8.512, 18.343], [5.328, 4.796, 23.723], [7.767, 8.297, 23.659], [8.939, 1.352, 20.053], [2.232, 9.916, 19.649], [7.93, 3.097, 19.465], [0.074, 8.295, 23.72], [4.999, 3.046, 21.91], [5.74, 6.778, 19.152], [6.475, 10.045, 23.292], [9.139, 8.296, 22.189], [8.887, 4.817, 20.13], [6.764, 1.493, 18.684], [6.551, 4.736, 16.455], [5.0, 6.545, 21.908], [3.886, 4.796, 22.201], [2.473, 10.052, 21.716], [3.803, 4.85, 20.007], [0.485, 9.12, 12.602], [3.589, 1.187, 16.046], [8.72, 3.578, 17.621], [9.659, 2.518, 14.722], [1.056, 6.984, 12.387], [0.069, 4.285, 14.591], [7.351, 2.953, 14.033], [7.224, 8.352, 16.098], [9.95, 0.542, 13.713], [8.14, 9.212, 12.276], [4.206, 3.212, 17.858], [0.685, 0.116, 15.63], [2.061, 2.707, 14.302], [10.196, 1.573, 17.147], [2.48, 9.996, 15.994], [5.614, 9.78, 16.861], [5.414, 5.957, 14.714], [8.539, 9.637, 17.673]]}, "structure_after_r2SCAN": {"cell_angstrom": [10.5, 10.5, 29.0], "elements": "O O O O O O Si O Si Si Si O O O O O Si Si Si O O O O O O Si Si Si O O O Si O O O O Si O O O O Si O O O O Si Si O O Si Si O O Si O O O O O Si Si Si Si O O O Si O O O Si O O Hf O O Hf O Hf O O O Hf O Hf O O O O Hf O Hf Hf Hf Hf O O O O O O Hf O O O Hf O Hf O O O O Hf O O Hf Hf O O O Hf O O Hf O Hf O O O Hf Hf O O O Hf Hf O O O O Hf O O O O O O Ca Sn Ca Ca Ca O O O O Ca Sn O Ca O", "tags": "101110011011010001010010011000100001011110010000100011110011111001010101211122122221221112212111211211222111121122221212211221122111221221112221111111111111111111", "positions_angstrom": [[7.786, 2.747, 9.724], [5.072, 6.774, 6.575], [6.512, 5.3, 9.362], [10.124, 4.106, 12.431], [2.947, 2.926, 11.705], [7.881, 7.636, 6.237], [1.552, 8.604, 6.58], [9.077, 6.576, 12.154], [3.296, 6.061, 9.745], [4.148, 9.952, 6.412], [7.277, -0.125, 11.645], [4.489, 7.206, 9.778], [2.979, 3.093, 6.482], [3.758, 0.809, 12.974], [3.766, 5.393, 8.304], [9.77, 1.144, 8.669], [4.413, 2.364, 6.713], [7.694, 7.503, 12.366], [8.202, 1.289, 9.073], [3.57, 5.261, 11.119], [1.189, 4.68, 8.064], [5.832, 3.13, 6.405], [2.938, 9.234, 11.637], [2.469, 7.542, 7.444], [9.342, 5.638, 5.516], [2.478, 1.831, 12.785], [4.152, 10.351, 11.715], [9.357, 4.074, 5.963], [6.7, 7.83, 8.429], [0.802, 9.751, 7.443], [1.301, 0.866, 12.135], [0.252, 5.694, 8.925], [4.373, 0.968, 5.865], [9.897, 6.681, 7.924], [2.63, 5.498, 5.981], [6.775, 7.251, 11.049], [3.447, 0.871, 8.866], [7.756, 1.087, 12.535], [3.036, 6.174, 17.745], [5.005, 4.027, 13.112], [7.631, 4.468, 11.574], [7.42, 2.819, 6.685], [1.883, 1.278, 8.683], [2.64, 7.797, 14.956], [0.444, 3.66, 5.875], [4.423, 2.023, 8.302], [1.805, 4.212, 6.607], [0.62, 0.262, 8.683], [5.694, 9.918, 11.767], [3.784, 10.035, 8.005], [9.432, 7.019, 6.384], [6.34, 7.835, 6.851], [5.373, 3.348, 10.642], [9.774, 5.155, 10.062], [6.112, 6.88, 9.646], [1.624, 6.384, 9.814], [8.34, 2.939, 5.277], [7.462, 1.465, 7.618], [6.958, 7.229, 13.75], [3.893, 0.685, 10.372], [4.266, 3.878, 11.726], [9.154, 5.025, 11.586], [7.982, 4.499, 16.592], [3.541, 6.37, 7.03], [8.438, 3.956, 7.361], [7.663, 0.114, 10.041], [2.795, 9.296, 5.707], [6.818, 3.939, 10.255], [5.598, 9.187, 6.287], [0.787, 9.863, 10.028], [0.24, 7.899, 5.84], [1.379, 9.817, 11.544], [7.464, 2.592, 21.471], [8.174, 5.897, 17.474], [1.979, 5.933, 19.458], [0.438, 7.039, 16.783], [7.463, 9.593, 21.472], [3.625, 0.838, 21.968], [3.572, 4.61, 15.799], [0.96, 6.087, 23.064], [7.507, 0.84, 23.429], [9.992, 6.089, 21.67], [9.991, 2.589, 21.672], [4.839, 4.837, 17.646], [2.254, 4.338, 23.44], [0.96, 2.587, 23.064], [3.319, 7.883, 19.829], [5.765, 8.955, 19.191], [6.298, 4.043, 18.903], [7.507, 4.339, 23.427], [6.214, 2.586, 23.058], [5.284, 6.756, 16.498], [8.877, 4.338, 21.956], [2.445, 2.713, 19.269], [1.922, 6.078, 15.886], [7.462, 9.79, 19.244], [-0.186, 0.837, 23.484], [8.642, 4.648, 15.101], [1.063, 5.593, 14.108], [5.068, 0.836, 23.49], [1.503, 1.998, 17.628], [6.384, 1.324, 15.499], [0.96, 9.586, 23.064], [-0.187, 4.338, 23.486], [2.214, 6.091, 21.482], [1.008, 4.118, 16.152], [5.234, 0.876, 16.872], [1.082, 4.23, 19.269], [2.568, 2.784, 16.098], [9.99, 9.587, 21.673], [0.771, 7.592, 19.533], [2.814, 9.113, 17.609], [4.738, 9.587, 21.677], [6.214, 6.086, 23.057], [2.254, 0.841, 23.441], [5.067, 7.836, 23.489], [4.545, 7.958, 18.011], [8.877, 0.838, 21.956], [2.992, 0.766, 19.789], [2.212, 2.592, 21.481], [7.465, 6.091, 21.471], [7.381, 5.892, 19.391], [0.289, 9.841, 18.392], [2.255, 7.84, 23.438], [3.626, 7.837, 21.967], [8.481, 7.773, 19.68], [9.919, 8.069, 18.108], [5.067, 4.337, 23.489], [7.506, 7.839, 23.426], [8.708, 0.913, 19.811], [1.973, 9.467, 19.42], [7.685, 2.651, 19.248], [-0.187, 7.836, 23.486], [4.738, 2.587, 21.677], [5.513, 6.34, 18.927], [6.214, 9.586, 23.058], [8.878, 7.837, 21.956], [8.64, 4.365, 19.901], [6.506, 1.05, 18.494], [6.377, 4.338, 16.216], [4.738, 6.086, 21.675], [3.625, 4.337, 21.968], [2.212, 9.593, 21.482], [3.569, 4.405, 19.766], [0.477, 8.93, 12.478], [3.346, 0.818, 15.813], [8.492, 3.146, 17.405], [9.574, 2.131, 14.689], [1.131, 6.838, 12.397], [-0.068, 3.907, 14.449], [7.249, 2.683, 14.076], [6.958, 8.177, 15.884], [9.821, 0.238, 13.565], [8.132, 9.082, 12.218], [4.008, 2.781, 17.643], [0.506, -0.289, 15.429], [1.904, 2.531, 14.102], [9.981, 1.144, 16.977], [2.302, 9.587, 15.748], [5.269, 9.417, 16.642], [5.317, 5.662, 14.553], [8.309, 9.229, 17.453]]}, "run_times": ["melt and quench of 2 cells with the learned potential PET-MAD, 64 runs (162 atoms): 1,901 to 6,134 s each on 4 vCPUs (AMD EPYC, Intel Xeon).", "r²SCAN relaxation, 128 runs (162 atoms): 123 to 1,045 s each on 16 vCPUs (AMD EPYC, Intel Xeon).", "HSE06 single point, 4 runs (162 atoms): 644 to 1,051 s each on 16 vCPUs (Intel Xeon)."]}